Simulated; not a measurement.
{"formula": "RbSnSe2S", "space_group": "P-1", "property": "phonon spectrum", "method": {"name": "harmonic phonons by finite displacements in r²SCAN+rVV10", "program": "The DFT code for the forces and phonopy 4.13 for the interpolation, with our own scripts for the force constants and sums", "known_error": "In our tests of r²SCAN on insulators without moments, the highest optical frequency at Γ, without any longitudinal shift, was typically 1.3% from the measured one (91 crystals) and the entropy at 298 K 1.2% (62), with nine in ten within about 6 and 4%, but one soft polar mode was 30% too low."}, "notes": ["The force constants are from frozen waves at 8 distinct wavevectors, on a superlattice that is at least 13 Å across.", "The LO–TO splitting is from Born charges and ε∞ found by perturbation theory with r²SCAN.", "The sums over the modes are given whether or not the crystal survives to each temperature, and leave out anharmonicity and thermal expansion.", "An instability between the calculated wavevectors could be missed, as could a weak one to a uniform strain.", "The Debye temperature is that of a Debye spectrum with the same mean frequency, and can lie far from the usual one, which rests on the sound waves.", "The dispersion's lines are in the reciprocal axes of the conventional cell, and run from Γ up to the wave that doubles the primitive cell. A point with * is interpolated, which is least sure for the lowest branches, and can make a real mode imaginary. At ζ = 0 the longitudinal modes have their shift for that direction.", "Wavevectors q are in the reciprocal axes of the conventional cell.", "The values leave out spin–orbit coupling.", "The remaining notes are on the crystal's structure and ground state.", "The gap in r²SCAN+rVV10 is typically 20 to 30% too narrow, by our tests."], "values": {"has_imaginary_modes": false, "highest_frequency_cm-1": 349, "optical_frequencies_at_gamma_cm-1": [39, 44, 51, 60, 66, 72, 72, 78, 78, 86, 91, 91, 107, 114, 133, 144, 149, 154, 188, 216, 231, 232, 251, 254, 268, 326, 349], "frequencies_at_zone_boundary_cm-1": {"q = (0, 1/2, 0)": [16, 32, 35, 39, 48, 49, 59, 64, 69, 70, 78, 80, 85, 92, 94, 107, 115, 128, 146, 149, 160, 190, 216, 232, 235, 254, 257, 268, 330, 349], "q = (0, 1/2, 1/2)": [23, 25, 40, 41, 47, 56, 61, 64, 65, 69, 82, 84, 86, 88, 96, 106, 117, 134, 135, 148, 159, 198, 204, 232, 242, 255, 261, 264, 335, 347], "q = (0, 0, 1/2)": [27, 27, 31, 41, 51, 53, 63, 68, 72, 72, 77, 77, 81, 88, 95, 104, 119, 138, 138, 145, 153, 198, 204, 231, 240, 250, 260, 264, 340, 347], "q = (1/2, 0, 0)": [28, 39, 43, 44, 48, 56, 60, 61, 61, 74, 75, 82, 88, 88, 95, 107, 112, 127, 142, 153, 171, 193, 214, 226, 243, 254, 269, 271, 328, 348], "q = (1/2, 0, 1/2)": [29, 40, 41, 43, 46, 55, 65, 68, 70, 72, 77, 85, 89, 91, 96, 106, 114, 118, 141, 155, 156, 206, 208, 227, 232, 254, 265, 272, 342, 348], "q = (1/2, 1/2, 1/2)": [30, 35, 48, 49, 49, 54, 55, 64, 70, 76, 78, 82, 86, 95, 98, 106, 113, 122, 143, 151, 158, 205, 206, 228, 236, 252, 266, 266, 340, 347], "q = (1/2, 1/2, 0)": [34, 40, 40, 45, 46, 54, 61, 62, 70, 75, 78, 82, 85, 91, 93, 102, 113, 128, 141, 156, 166, 192, 216, 227, 250, 254, 265, 269, 327, 349]}, "dispersion_cm-1": {"(ζ, 0, 0)": {"ζ = 0": [0, 0, 0, 39, 44, 51, 61, 66, 72, 73, 78, 78, 88, 91, 91, 107, 114, 144, 145, 149, 164, 194, 217, 231, 235, 254, 268, 276, 326, 349], "ζ = 1/4*": [19, 27, 40, 44, 49, 53, 61, 64, 68, 71, 73, 79, 82, 90, 93, 109, 113, 134, 144, 151, 169, 193, 215, 228, 239, 254, 268, 274, 327, 349], "ζ = 1/2": [28, 39, 43, 44, 48, 56, 60, 61, 61, 74, 75, 82, 88, 88, 95, 107, 112, 127, 142, 153, 171, 193, 214, 226, 243, 254, 269, 271, 328, 348]}, "(0, ζ, 0)": {"ζ = 0": [0, 0, 0, 39, 44, 51, 62, 66, 72, 76, 78, 81, 87, 91, 91, 107, 114, 133, 144, 149, 160, 189, 217, 231, 235, 254, 256, 268, 331, 349], "ζ = 1/4*": [11, 19, 33, 38, 43, 49, 58, 68, 71, 72, 77, 81, 85, 91, 95, 107, 114, 131, 145, 149, 160, 189, 217, 232, 235, 254, 256, 268, 330, 349], "ζ = 1/2": [16, 32, 35, 39, 48, 49, 59, 64, 69, 70, 78, 80, 85, 92, 94, 107, 115, 128, 146, 149, 160, 190, 216, 232, 235, 254, 257, 268, 330, 349]}, "(0, 0, ζ)": {"ζ = 0": [0, 0, 0, 43, 44, 51, 61, 66, 72, 74, 78, 79, 86, 91, 94, 107, 114, 141, 144, 149, 154, 190, 217, 231, 237, 251, 254, 268, 338, 349], "ζ = 1/4*": [13, 22, 34, 39, 46, 51, 58, 68, 70, 72, 77, 78, 86, 90, 94, 107, 117, 139, 142, 147, 154, 193, 211, 231, 239, 250, 257, 267, 339, 348], "ζ = 1/2": [27, 27, 31, 41, 51, 53, 63, 68, 72, 72, 77, 77, 81, 88, 95, 104, 119, 138, 138, 145, 153, 198, 204, 231, 240, 250, 260, 264, 340, 347]}}, "density_of_states": {"bin_width_cm-1": 20, "percent_of_modes": [1, 8, 13, 16, 12, 7, 4, 8, 2, 3, 4, 5, 6, 6, 0, 0, 3, 4]}, "mean_frequency_cm-1": 136, "mean_frequency_by_element_cm-1": {"Rb": 63, "Sn": 140, "Se": 128, "S": 220}, "debye_temperature_of_the_mean_frequency_K": 261, "widest_gap_cm-1": 48, "branch_groups": [{"branches": 21, "range_cm-1": [0, 171], "kinetic_energy_percent": {"Se": 41, "Rb": 29, "Sn": 19, "S": 12}}, {"branches": 2, "range_cm-1": [188, 217], "kinetic_energy_percent": {"Se": 62, "Sn": 31}}, {"branches": 5, "range_cm-1": [226, 278], "kinetic_energy_percent": {"Se": 44, "S": 35, "Sn": 21}}, {"branches": 2, "range_cm-1": [326, 349], "kinetic_energy_percent": {"S": 82, "Sn": 17}}], "zero_point_energy_meV_per_atom": 25.3, "vibrational_free_energy_meV_per_atom": {"50 K": 24, "100 K": 17, "200 K": -11, "298 K": -49, "600 K": -211, "1000 K": -484}, "vibrational_entropy_J_per_K_mol_atoms": {"50 K": 8.4, "100 K": 18.7, "200 K": 32.9, "298 K": 42.1, "600 K": 59.1, "1000 K": 71.8}, "isochoric_heat_capacity_J_per_K_mol_atoms": {"50 K": 11.5, "100 K": 18.0, "200 K": 22.5, "298 K": 23.7, "600 K": 24.6, "1000 K": 24.8}, "isochoric_specific_heat_at_298_K_J_per_g_K": 0.301, "mean_on_site_force_constant_N_per_m": {"Rb": 23, "Sn": 191, "Se": 102, "S": 111}, "rms_displacement_along_one_axis_at_298_K_Å": {"Rb": 0.192, "Sn": 0.136, "Se": 0.161, "S": 0.149}, "rms_displacement_along_one_axis_at_0_K_Å": {"Rb": 0.06, "Sn": 0.041, "Se": 0.051, "S": 0.059}, "rms_displacement_by_axis_at_298_K_Å": {"Rb": {"a": 0.17, "b": 0.193, "c": 0.232}, "Sn": {"a": 0.109, "b": 0.17, "c": 0.119}, "Se": {"a": 0.146, "b": 0.19, "c": 0.163}, "S": {"a": 0.119, "b": 0.194, "c": 0.129}}}, "structure": {"cell": {"a": 6.879, "b": 6.612, "c": 8.004, "alpha": 93.5, "beta": 115.84, "gamma": 109.03}, "sites": [["Rb", "2i", 0.2483, 0.1803, 0.3806], ["Sn", "2i", 0.2216, 0.5214, 0.93], ["Se", "2i", 0.1874, 0.6366, 0.6155], ["Se", "2i", 0.3236, 0.1854, 0.9421], ["S", "2i", 0.2264, 0.6768, 0.2157]], "relaxed_in": "r²SCAN+rVV10", "starting_structure": "a calculated one from the Open Quantum Materials Database"}, "ground_state": {"method": "r²SCAN+rVV10", "program": "dft", "energy_above_hull_meV_per_atom": 2, "magnetic_order": "none"}, "notes_on_the_results": {"notes": ["The optical frequencies at Γ are without the shift of the longitudinal modes, which takes none above the highest.", "The zone's boundary is listed only where a wave doubles the cell. The softest mode there has 51% of its kinetic energy on Se, 31% on Sn and 11% on Rb, and moves the atoms mostly along c. Se moves furthest."]}, "run_times": {"this_property": ["r²SCAN+rVV10 single point, 145 runs: from 9 s (10 atoms, 96 k-points) to 1.9 min (20 atoms, 48 k-points) on 16 vCPUs, summing to 74 min.", "r²SCAN DFPT permittivity and Born charges with their ground state (10 atoms, 48 k-points, further k-points of its own for the field's response): 95 s on 16 vCPUs (Intel Xeon).", "phonopy, phonon spectrum and thermal properties from given force constants (10 atoms): 3 s on 4 vCPUs (Intel Xeon).", "phonopy, phonon density of states from given force constants (10 atoms): 2 s on 4 vCPUs (Intel Xeon).", "phonopy, phonon dispersion from given force constants (10 atoms): 1 s on 4 vCPUs (Intel Xeon).", "Together these used 20 vCPU-hours."]}}